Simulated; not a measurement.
{"formula": "Ti2Mn4Ga3", "space_group": "C2/m", "property": "relaxed structure and formation energy", "method": {"name": "r²SCAN", "program": "dft", "known_error": "On magnetic metals in our tests, it missed measured formation enthalpies by 0.08 eV per atom and volumes by 2% on average. Its competing phases and elements may have used any of our builds. Put on one zero, their energies agreed within 0.13 meV per atom in nine of ten, but about one magnetic run in fifty ended in another state."}, "notes": ["A learned potential took the relaxation's first steps, and DFT finished it. No distortion of lower symmetry was looked for, except any that an order of spins or orbitals brings, so the crystal may be unstable against one.", "The hull is built from a list of measured and predicted phases of these elements, in the same method. Most of those were relaxed by a learned potential and then loosely by DFT, which in a few left the potential's cell as it was.", "In our tests the cohesive energies of 22 transition metals missed by 0.4 eV per atom on average, and a compound carries its elements' errors in proportion.", "The states at the Fermi level are averaged over about 0.1 eV.", "A label such as Mn1 counts that element's sites, in the structure's order.", "The formation energy is relative to ω-Ti (lower in r²SCAN than its usual form), antiferromagnetic δ-Mn (lower in r²SCAN than its usual form) and α-Ga.", "Our list of phases has no other structure of this formula, so none was compared.", "r²SCAN can give a metal moments that are too large, or that the real one lacks, and can choose the wrong order.", "r²SCAN's large moments on Mn made several metals' volumes over 5% too large in our tests."], "values": {"formation_energy_eV_per_atom": -0.275, "energy_above_hull_meV_per_atom": 47, "cohesive_energy_eV_per_atom": 3.7, "band_gap_eV": 0.0, "states_at_fermi_level_per_eV_per_atom": 0.24, "unenhanced_sommerfeld_coefficient_mJ_per_K2_per_mol_of_atoms": 0.56, "density_g_per_cm3": 6.48, "volume_Å3_per_atom": 14.95, "magnetic_order": "antiferromagnetic", "kind_of_order_is_decided_in_this_method": true, "net_moment_μB_per_formula_unit": 0.0, "dimensions_of_bonding": 3, "is_polar": false, "nearest_neighbours_Å": {"Mn–Ga": 2.65, "Ti–Mn": 2.7}, "neighbours": {"Ti": "7 Mn at 2.70 to 3.08 Å and 5 Ga (2 at 2.72, 2 at 2.73 and 1 at 2.85 Å) [cuboctahedron]", "Mn1": "6 Ga at 2.65 to 3.00 Å, 3 Ti (2 at 2.72 and 1 at 3.08 Å) and 3 Mn (2 at 2.73 and 1 at 2.78 Å) [cuboctahedron]", "Mn2": "4 Ga (2 at 2.70, 1 at 2.71 and 1 at 3.08 Å), 4 Ti (2 at 2.70, 1 at 2.72 and 1 at 3.02 Å) and 4 Mn (2 at 2.73 and 2 at 2.78 Å) [cuboctahedron]", "Ga1": "8 Mn (4 at 2.70, 2 at 2.75 and 2 at 3.08 Å) and 4 Ti at 2.72 Å [cuboctahedron]", "Ga2": "6 Mn at 2.65 to 3.00 Å, 3 Ti (2 at 2.73 and 1 at 2.85 Å) and 3 Ga (2 at 2.85 and 1 at 2.89 Å) [cuboctahedron]"}, "shortest_distances_of_other_pairs_Å": {"Ti–Ti": 3.58}, "lowest_mixture_of_other_formulas": [{"formula": "Mn3Ga", "space_group": "I4/mmm", "share_of_atoms": 0.481, "formation_energy_eV_per_atom": -0.172, "structure_is_from": "the Materials Project"}, {"formula": "Ti4MnGa3", "space_group": "I4/mcm", "share_of_atoms": 0.37, "formation_energy_eV_per_atom": -0.485, "structure_is_from": "our own calculations"}, {"formula": "TiMnGa2", "space_group": "P4/mmm", "share_of_atoms": 0.148, "formation_energy_eV_per_atom": -0.404, "structure_is_from": "Alexandria"}], "energy_above_that_mixture_meV_per_atom": 47}, "structure": {"cell": {"a": 9.517, "b": 3.582, "c": 8.267, "beta": 107.3}, "sites": [["Ti", "4i", 0.3286, 0, 0.7818], ["Mn", "4i", 0.0107, 0, 0.336], ["Mn", "4i", 0.339, 0, 0.1139], ["Ga", "2a", 0, 0, 0], ["Ga", "4i", 0.3408, 0, 0.4419]], "relaxed_in": "r²SCAN", "before_relaxation": {"source": "a calculated one from the Alexandria database", "space_group": "C2/m", "cell": {"a": 8.517, "b": 3.76, "c": 8.045, "beta": 105.99}, "sites": [["Ti", "4i", 0.327, 0, 0.7786], ["Mn", "4i", 0.0139, 0, 0.3358], ["Mn", "4i", 0.337, 0, 0.1122], ["Ga", "2a", 0, 0, 0], ["Ga", "4i", 0.3449, 0, 0.4377]]}}, "notes_on_the_results": {"notes": ["Its electrons could fill whole bands, but these overlap the next by at least 0.92 eV."]}, "run_times": {"relaxation_and_ground_state": ["The learned potential PET-OMat, first guess at the structure, which DFT may not use (9 atoms): 8 s on 4 vCPUs (AMD EPYC).", "r²SCAN single point, 2 runs (spin-polarised): 36 s (9 atoms, 72 k-points) and 2.1 min (18 atoms, 40 k-points) on 4 vCPUs (Intel Xeon).", "r²SCAN single point, 4 runs (9 atoms, spin-polarised, light settings): from 21 s to 41 s (both of those: 384 k-points) on 16 vCPUs, summing to 2.3 min.", "r²SCAN relaxation, 9 runs (spin-polarised): from 15 s (9 atoms, 288 k-points, 4 steps) to 65 s (18 atoms, 140 k-points, 7 steps) on 16 vCPUs (Intel Xeon), summing to 7.0 min.", "r²SCAN single point, 40 runs (spin-polarised): from 7 s (9 atoms, 384 k-points, light settings) to 67 s (18 atoms, 336 k-points) on 16 vCPUs, summing to 16 min.", "r²SCAN single point with band energies (18 atoms, 336 k-points, bands at 251 k-points, spin-polarised): 1.7 min on 16 vCPUs (Intel Xeon).", "Together these used 7.4 vCPU-hours."]}}